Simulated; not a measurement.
{"formula": "Fe2Pt2O7", "space_group": "Fd-3m", "property": "orbital make-up of the electronic states", "method": {"name": "r²SCAN+U (U = 2.5 eV on Fe), with Löwdin's projections of the states", "program": "our DFT code", "known_error": "In our tests on eleven compounds of Cr to Ni, VASP's U, which acts on other orbitals than our DFT code's, gave the d states 1 to 9 points more of the valence edge, in one made the lowest empty state another band's, and moved the d states' centre up by up to 0.4 eV and the anion's p down by up to 0.6 in the five where those were compared, while another choice of orbitals often changes a share by 10 to 60% of itself."}, "notes": ["Our DFT code projects the states on free atoms' orbitals, made orthogonal by Löwdin's method, and our own script averages over energy, so counts and shares are approximate.", "A shell's centre is the mean energy of the middle 80% of its filled states, over all its element's atoms, and its marks are the means around their 10% and 90% points. Its count includes its share of the bonds, so a formally empty shell has one too.", "What a shell has below the lowest energy that is counted, as in the 2s bands of N, O and F, is left out, so its count can be short.", "Energies are from the valence-band top, and states are counted down to −12 eV. A shell may have gaps between its marks, so its centre is a mean and needn't be a level. Weight in a distant band can pull a mark far out, and the centre too.", "The U lowers the filled states of the shell that it acts on and raises the empty ones, so these figures depend on its size.", "The shares of the highest filled and the lowest empty state are means over any states that are degenerate with them. Those within 0.3 eV can differ, since a flatter band nearby can outweigh that state.", "The rest of the states lies in shells that aren't named, such as most elements' outer s, or in no orbital, as between the atoms. Most metals' empty p shells aren't projected on, so their neighbours' counts and shares take in part of that weight.", "These states are calculated without spin–orbit coupling, which would split Pt 5d.", "The remaining notes are on the crystal's structure and ground state.", "In our tests on oxides, the gap in r²SCAN with a U missed measured ones by 0.5 eV on average, and was about as often too wide as too narrow.", "r²SCAN+U can choose the wrong magnetic order, or give one to a crystal that really has none."], "values": {"filled_shells": {"Fe 3d": {"electrons_per_atom": 5.6, "centre_eV": -6.39, "lower_mark_eV": -7.6, "upper_mark_eV": -2.5}, "Pt 5d": {"electrons_per_atom": 7.6, "centre_eV": -3.62, "lower_mark_eV": -7.4, "upper_mark_eV": -0.6}, "O 2p": {"electrons_per_atom": 5.0, "centre_eV": -3.75, "lower_mark_eV": -7.2, "upper_mark_eV": -0.9}}, "shares_within_0.3_eV_of_the_valence_band_top_percent": {"O 2p": 58, "Pt 5d": 32, "Fe 3d": 7, "the rest": 3}, "shares_within_0.3_eV_of_the_conduction_band_bottom_percent": {"Fe 3d": 81, "Pt 5d": 8, "O 2p": 7, "the rest": 4}, "shares_of_the_highest_filled_state_percent": {"O 2p": 53, "Pt 5d": 31, "Fe 3d": 12, "the rest": 4}, "shares_of_the_lowest_empty_state_percent": {"Fe 3d": 72, "Pt 5d": 17, "O 2p": 2, "the rest": 8}}, "structure": {"origin_choice": 2, "cell": {"a": 9.713}, "sites": [["Fe", "16c", 0, 0, 0], ["Pt", "16d", 0.5, 0.5, 0.5], ["O", "8a", 0.125, 0.125, 0.125], ["O", "48f", 0.3978, 0.125, 0.125]], "relaxed_in": "r²SCAN+U (U = 2.5 eV on Fe)", "starting_structure": "a calculated one from the Alexandria database"}, "ground_state": {"method": "r²SCAN+U", "program": "our DFT code", "energy_above_hull_meV_per_atom": 54, "magnetic_order": "antiferromagnetic"}, "run_times": {"this_property": ["Our DFT code, r²SCAN+U single point with density of states (22 atoms, 5×5×5 k-mesh, 12×12×12 k-mesh for the density of states, spin-polarised): 92 s on 16 vCPUs (AMD EPYC)."]}}